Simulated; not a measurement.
{"formula": "Sc4FeGa", "space_group": "P-1", "property": "relaxed structure and formation energy", "method": {"name": "r²SCAN", "program": "dft", "known_error": "On magnetic metals in our tests, it missed measured formation enthalpies by 0.08 eV per atom and volumes by 2% on average. Its competing phases and elements may have used any of our builds. Put on one zero, their energies agreed within 0.13 meV per atom in nine of ten, but about one magnetic run in fifty ended in another state."}, "notes": ["A learned potential took the relaxation's first steps, and DFT finished it. No distortion of lower symmetry was looked for, except any that an order of spins or orbitals brings, so the crystal may be unstable against one.", "The hull is built from a list of measured and predicted phases of these elements, in the same method. Most of those were relaxed by a learned potential and then loosely by DFT, which in a few left the potential's cell as it was.", "In our tests the cohesive energies of 22 transition metals missed by 0.4 eV per atom on average, and a compound carries its elements' errors in proportion.", "The states at the Fermi level are averaged over about 0.1 eV.", "A label such as Sc1 counts that element's sites, in the structure's order.", "The formation energy is relative to hcp Sc (ferromagnetic in r²SCAN, unlike the real metal; the moments lower that metal by about 40 meV per Sc atom), ferromagnetic bcc Fe and α-Ga.", "Our list of phases has no other structure of this formula, so none was compared.", "r²SCAN puts the magnetic metals Cr, Fe and Co too low in energy beside many of their compounds, so one that has been made can seem unstable, most of all where that element is among its competing phases. In our tests, the formation energies of CoSb, Co₂P, Zr₂Co, HfCo₂, FeGe, FeSi and Cr₃Si lay about 0.1 to 0.2 eV per atom above measured ones, but those of Pt's alloys with Cr or Fe (CrPt₃, FePt, FePt₃ and Fe₃Pt) lay about as far below.", "r²SCAN can give a metal moments that are too large, or that the real one lacks, and can choose the wrong order."], "caution": "Some of these results are doubtful; see the notes after them.", "values": {"formation_energy_eV_per_atom": -0.225, "energy_above_hull_meV_per_atom": 88, "cohesive_energy_eV_per_atom": 4.16, "band_gap_eV": 0.0, "states_at_fermi_level_per_eV_per_atom": 0.55, "unenhanced_sommerfeld_coefficient_mJ_per_K2_per_mol_of_atoms": 1.3, "density_g_per_cm3": 4.08, "volume_Å3_per_atom": 20.72, "magnetic_order": "antiferromagnetic", "kind_of_order_is_decided_in_this_method": true, "net_moment_μB_per_formula_unit": 0.0, "dimensions_of_bonding": 3, "is_polar": false, "nearest_neighbours_Å": {"Sc–Fe": 2.6, "Sc–Ga": 2.85}, "neighbours": {"Sc1": "2 Fe at 2.68 Å, 2 Ga at 2.85 and 2.92 Å and 8 Sc at 3.17 to 3.45 Å", "Sc2": "2 Fe at 2.67 and 2.74 Å, 2 Ga at 2.86 and 2.89 Å and 7 Sc at 3.19 to 3.36 Å", "Sc3": "2 Fe at 2.69 and 2.73 Å, 3 Ga (1 at 2.96, 1 at 3.03 and 1 at 3.55 Å) and 8 Sc at 3.21 to 3.36 Å", "Sc4": "2 Fe at 2.60 and 2.73 Å, 8 Sc at 2.95 to 3.45 Å and 2 Ga at 2.96 and 2.99 Å", "Fe": "8 Sc at 2.60 to 2.74 Å and 2 Fe at 2.76 and 2.78 Å", "Ga": "9 Sc (8 at 2.85 to 3.03 and 1 at 3.55 Å)"}, "lowest_mixture_of_other_formulas": [{"formula": "Sc2Ga", "space_group": "P6_3/mmc", "share_of_atoms": 0.5, "formation_energy_eV_per_atom": -0.543, "structure_is_by_analogy": true}, {"formula": "ScFe2", "space_group": "Fd-3m", "share_of_atoms": 0.25, "formation_energy_eV_per_atom": -0.164, "structure_is_from": "the Materials Project"}, {"formula": "Sc", "share_of_atoms": 0.25}], "energy_above_that_mixture_meV_per_atom": 88}, "structure": {"cell": {"a": 5.54, "b": 6.993, "c": 7.609, "alpha": 112.09, "beta": 103.9, "gamma": 102.84}, "sites": [["Sc", "2i", 0.0438, 0.3665, 0.2345], ["Sc", "2i", 0.1972, 0.8553, 0.2644], ["Sc", "2i", 0.3351, 0.3519, 0.6467], ["Sc", "2i", 0.368, 0.1539, 0.973], ["Fe", "2i", 0.2513, 0.5015, 0.9997], ["Ga", "2i", 0.3475, 0.7708, 0.6115]], "relaxed_in": "r²SCAN", "before_relaxation": {"source": "a calculated one from the Alexandria database", "space_group": "C2/c", "cell": {"a": 7.89, "b": 11.685, "c": 5.591, "beta": 106.46}, "sites": [["Sc", "8f", 0.1068, 0.1667, 0.0438], ["Sc", "8f", 0.2133, 0.4229, 0.3968], ["Fe", "4e", 0, 0.0017, 0.25], ["Ga", "4e", 0, 0.6283, 0.25]]}}, "notes_on_the_results": {"notes": ["The crystal's relaxation began in space group C2/c with 12 atoms in the primitive cell, and didn't keep that symmetry.", "Against the structure on which the magnetic orders were first compared, the lowest one's relaxation strains the crystal by up to 6.3% and shifts atoms by up to 0.25 Å."]}, "run_times": {"relaxation_and_ground_state": ["The learned potential PET-OMat, first guess at the structure, which DFT may not use (12 atoms): 11 s on 4 vCPUs (AMD EPYC).", "r²SCAN single point (12 atoms, 36 k-points, spin-polarised): 23 s on 4 vCPUs (AMD EPYC).", "r²SCAN single point, 27 runs: from 10 s (12 atoms, 200 k-points, light settings) to 2.1 min (24 atoms, 96 k-points, spin-polarised, light settings) on 16 vCPUs (AMD EPYC), summing to 20 min.", "r²SCAN relaxation, 4 runs (spin-polarised): from 35 s (12 atoms, 175 k-points, 3 steps) to 2.8 min (24 atoms, 96 k-points, 9 steps) on 16 vCPUs (AMD EPYC), summing to 5.8 min.", "r²SCAN single point, 4 runs (12 atoms, spin-polarised, light settings): from 70 s (200 k-points) to 4.3 min (192 k-points) on 16 vCPUs (AMD EPYC), summing to 12 min.", "r²SCAN single point with band energies (24 atoms, 180 k-points, bands at 274 k-points, spin-polarised): 5.7 min on 16 vCPUs (AMD EPYC).", "Together these used 12 vCPU-hours."]}}